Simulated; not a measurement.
{"formula": "Ba2Mg6RhZn", "space_group": "R-3m", "property": "orbital make-up of the electronic states", "method": {"name": "r²SCAN, with Löwdin's projections of the states", "program": "our DFT code", "known_error": "In our tests on 61 crystals, our DFT code and VASP agreed within 0.05 eV on a centre and 1 point on a share nine times in ten, but another choice of orbitals often changes a share by 10 to 60% of itself, and typically moves a centre by 0.1 eV, or by 0.3 for an early metal's d and 0.7 for a metal's p."}, "notes": ["Our DFT code projects the states on free atoms' orbitals, made orthogonal by Löwdin's method, and our own script averages over energy, so counts and shares are approximate.", "A shell's centre is the mean energy of the middle 80% of its filled states, over all its element's atoms, and its marks are the means around their 10% and 90% points. Its count includes its share of the bonds, so a formally empty shell has one too.", "In our tests against measurement (in arXiv:1505.05245 and arXiv:2007.11150), r²SCAN put the d states of Zn and Cd 1.6 to 3.2 eV too high.", "Energies are from the Fermi level, and states are counted down to −12 eV, or −17 for Ba 5p and Zn 3d. A shell may have gaps between its marks, so its centre is a mean and needn't be a level. Weight in a distant band can pull a mark far out, and the centre too.", "Densities of states are of both spins, and are converged to about 5%, except beside narrow peaks and in dips. Those at the Fermi level are averaged over about 0.1 eV, so beside a steep edge they take in its tail.", "The empty d shell of Ba is projected on for the shares, and not for the counts.", "The d shell of Ba is wide enough to take in part of the neighbours' states, so its weight at the Fermi level can be too high.", "These states are calculated without spin–orbit coupling, which would split Ba 5p."], "caution": "Some of these results are doubtful; see the notes after them.", "structure": {"cell": {"a": 7.152, "c": 18.871}, "sites": [["Ba", "6c", 0, 0, 0.2143], ["Mg", "18h", 0.149, 0.851, 0.6079], ["Rh", "3a", 0, 0, 0], ["Zn", "3b", 0, 0, 0.5]], "relaxed_in": "r²SCAN", "starting_structure": "a calculated one from the Alexandria database"}, "values": {"filled_shells": {"Ba 5p": {"electrons_per_atom": 6.0, "centre_eV": -14.29, "lower_mark_eV": -14.4, "upper_mark_eV": -14.2}, "Rh 4d": {"electrons_per_atom": 9.1, "centre_eV": -2.17, "lower_mark_eV": -2.7, "upper_mark_eV": -1.5}, "Zn 3d": {"electrons_per_atom": 10.0, "centre_eV": -7.3, "lower_mark_eV": -7.4, "upper_mark_eV": -7.2}}, "states_at_the_fermi_level_per_eV_per_atom": 0.56, "mean_states_per_eV_per_atom_in_ranges_from_the_fermi_level": {"−1.5 to 0 eV": 0.47, "−0.3 to 0 eV": 0.59, "0 to 0.3 eV": 0.54, "0 to 1.5 eV": 0.52}, "shares_at_the_fermi_level_percent": {"Ba 5d": 43, "Rh 4d": 6, "the rest": 51}, "states_at_the_fermi_level_per_eV_per_atom_of_its_element": {"Ba 5d": 1.21, "Rh 4d": 0.32, "Zn 3d": 0.005}}, "ground_state": {"method": "r²SCAN", "program": "our DFT code", "energy_above_hull_meV_per_atom": 44, "magnetic_order": "none"}, "notes_on_the_results": {"notes": ["Within 1.5 eV of the Fermi level the density of states, per eV and atom and averaged over about 0.1 eV, is highest (0.87) at +1.30 eV. Within 1.5 eV of the Fermi level it is lowest (0.12) at the lower end of that range.", "The rest of the states lies in shells that aren't named, such as most elements' outer s, or in no orbital, as between the atoms. At the Fermi level it is so large that the named shells are a poor description. Most metals' empty p shells aren't projected on, so their neighbours' counts and shares take in part of that weight.", "The remaining notes are on the crystal's structure and ground state.", "The crystal's relaxation began in space group Fm-3m with 10 atoms in the primitive cell, and didn't keep that symmetry."]}, "run_times": {"this_property": ["Our DFT code, r²SCAN single point with density of states, 2 runs (10 atoms, 6×6×6 k-mesh, 11×11×11 k-mesh for the density of states): 2.7 to 3.1 min each on 4 vCPUs (Intel Xeon).", "Of these, the runs added for the analysis of the shells (methods run: r²SCAN) used 12 vCPU-minutes.", "Of these, the runs added for the analysis of the Fermi level (methods run: r²SCAN) used 11 vCPU-minutes.", "A calculation may also rest on runs that weren't added for it."]}}